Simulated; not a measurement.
{"formula": "MgCdSeS", "space_group": "P3m1", "property": "electronic permittivity and Born charges", "method": {"name": "HSE06 perturbation theory, with the ions held, on the structure from r²SCAN+rVV10", "program": "dft", "known_error": "In our tests of HSE06 on 19 crystals without moments, the electronic permittivity was typically 2% from the measured one, and at worst 35% too low."}, "notes": ["The indices and the reflectance, at normal incidence, hold well below the gap and above the vibrations, and the polarisability is by Clausius and Mossotti's relation. A single permittivity is a mean over directions, and the single index and the reflectance follow from the mean electronic permittivity. The principal indices are listed lowest first, and the birefringence is their spread.", "Tensors have x along a and y in the plane of a and b, and a Born tensor is that of the atom at its site's listed position, with a row for each direction of the field.", "The structure's stability wasn't tested in HSE06.", "The remaining notes are on the crystal's structure and ground state.", "The gap in r²SCAN+rVV10 is typically 20 to 30% too narrow, by our tests."], "values": {"electronic_permittivity": 4.76, "refractive_index": 2.18, "principal_refractive_indices": [2.177, 2.183, 2.183], "birefringence": 0.006, "reflectance_below_the_gap": 0.138, "electronic_polarisability_Å3_per_formula_unit": 13.5, "electronic_permittivity_tensor": [[4.77, 0, 0], [0, 4.77, 0], [0, 0, 4.74]], "born_charges_e": [{"site": "Mg", "mean": 1.99, "tensor": [[1.87, 0, 0], [0, 1.87, 0], [0, 0, 2.23]]}, {"site": "Cd", "mean": 2.06, "tensor": [[2.11, 0, 0], [0, 2.11, 0], [0, 0, 1.96]]}, {"site": "Se", "mean": -2.03, "tensor": [[-2.05, 0, 0], [0, -2.05, 0], [0, 0, -2.0]]}, {"site": "S", "mean": -2.02, "tensor": [[-1.93, 0, 0], [0, -1.93, 0], [0, 0, -2.19]]}]}, "structure": {"cell": {"a": 4.158, "c": 6.79}, "sites": [["Mg", "1a", 0, 0, 0], ["Cd", "1b", "1/3", "2/3", 0.4708], ["Se", "1a", 0, 0, 0.6208], ["S", "1b", "1/3", "2/3", 0.0972]], "relaxed_in": "r²SCAN+rVV10", "starting_structure": "a calculated one from the Open Quantum Materials Database"}, "ground_state": {"method": "r²SCAN+rVV10", "program": "dft", "energy_above_hull_meV_per_atom": 64, "magnetic_order": "none"}, "run_times": {"this_property": ["HSE06 single point (4 atoms, 75 k-points): 13 s on 16 vCPUs (AMD EPYC).", "HSE06 DFPT permittivity and Born charges with their ground state (4 atoms, 75 k-points, 600-point k-mesh for the field's response in a reduced basis, 864-point k-mesh for the sum of the electric susceptibility, 18-point k-mesh for the exact exchange in that response): 5.3 min on 16 vCPUs (AMD EPYC).", "Together these used 89 vCPU-minutes."]}}